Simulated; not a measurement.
{"title": "GeCl₂ leaving (*Ge)₂GeCl₂, on Ge(100)-(2×1), with one H on each dimer atom (after 1 HCl)", "sort": "desorption of a product", "process": "chemical etching, by neutral molecules or atoms in a vacuum, with no ions, light or solvent", "equation": "(*Ge)₂GeCl₂ → the surface without it + GeCl₂(g)", "notation": "A star marks an atom that is bound to the rest of the solid, a dot a dangling bond, and (g) one molecule or atom in the gas.", "surface": "Ge(100)-(2×1), with one H on each dimer atom. On the reacting Ge atom, Cl took the place of H. The surface had already been through (*Ge)₂(*GeH)GeCl + HCl(g) → (*Ge)₂GeCl₂ + *GeH₂. Each earlier step gave the lowest such product that a search found, whatever its barrier.", "series": [{"series": "A surface atom desorbs with its end groups (the atom's end groups: Cl₂; the atom's bonds to the solid: 2; the earlier steps: 1 × HCl; what leaves with it: Cl₂)", "what_changes": "the surface and its site", "here": "Ge(100)-(2×1), with one H on each dimer atom; site 1; (*Ge)₂GeCl₂"}, {"series": "A surface atom desorbs with its end groups (the surface: Ge(100)-(2×1), with one H on each dimer atom; the site: 1; the atom's end groups: X₂; the atom's bonds to the solid: 2; the earlier steps: 1 × HX; what leaves with it: X₂)", "what_changes": "the halogen X", "here": "Cl"}], "method": {"slab": "The slab was cut from the bulk crystal, with 7 atomic layers and an H-capped back. The lowest 2 layers and their H are held. For this record DFT relaxed all but the 32 held atoms of the slab's 82 (Ge₅₆H₂₄Cl₂), in a periodic cell of 11.31 by 11.31 Å at 90° (1.28 nm²) that is 25 Å high. The cell's sides and the held atoms' places were set beforehand, with our DFT code, another plane-wave PAW code.", "dft": "Plane-wave PAW DFT in VASP 6.6.1, with a cutoff of 500 eV, a 2×2 mesh of k-points shifted from Γ by 0.5 and 0.5 of a step, Gaussian smearing of 0.01 eV and a dipole correction. Each gas is one molecule in a box, at the same cutoff. The PAW datasets are VASP's Cl_h, Ge_GW, Ge_d and H_GW, whose projectors are applied in real space on slabs. Of an element's two, the one with the d shell as valence is for its atoms in the bonds that the search named, those that leave, those bound to N, O or F before the step, and a gas's. Structures were converged on r²SCAN+rVV10's own forces, to 0.045 eV/Å unless a doubt says otherwise, by our optimiser, in which a learned potential only chooses the next point. Each energy is then a single point from a fresh start, with its total moment held at a whole number. Where a closed shell on a slab had orbitals that polarise easily, or a narrow gap, a start with opposed moments was tried too, and a triplet if that won, if the gap was narrow or, in r²SCAN+rVV10, if one atom had filled and empty levels close together. A molecule with a small gap was tried at other total moments. Other methods began from r²SCAN+rVV10's moments, and on a slab kept an open shell's total. The lowest state is given, and that search can miss a lower one. The values in HSE06-D3(BJ), rev-vdW-DF2 and RPBE are such single points on r²SCAN+rVV10's structures, and not those methods' own minima or saddles. RPBE has no dispersion term, so can put a state that dispersion binds, as it does a large adsorbed molecule, far too high. Short launches in RPBE start each run, seed its spins, and print the charges of r²SCAN+rVV10's orbitals, which they then hold still. Their energies and forces, of which VASP can warn, aren't used. HSE06's exact exchange is on VASP's coarser grid (PRECFOCK = Fast), which by an estimate puts about 1% of such cases off by 0.02 to 0.05 eV, or over 10% of a small value.", "search": "Paths were searched with the potential PET-MAD (PET-MAD-S 1.6, learned from r²SCAN without spin), with D3(BJ) added. From 2 choices of reacting atoms it relaxed 80 poses with the bonds half made, tried to climb from 7 of them to saddles, and drove the bonds from 10 other starts, and found 10 paths, repeats included. The choices were of these sorts: directly; with its two neighbours drawn together. 2 of the lowest paths were then tried in DFT. The record gives the lowest, preferring those without side reactions. Each saddle has a negative curvature in DFT, and was followed down on both sides. A lower path, or another reaction altogether, may exist. Beside those counts, a second search from 26 new starts, with another learned potential, offered DFT two further paths. The path that is given came from it. The lowest product was also sought by a second search, from new starts.", "clusters": "A value “on a cluster” is the slab's in HSE06-D3(BJ), plus the named method's less HSE06-D3(BJ)'s on H18Cl2Ge12, which is cut from each structure around the reacting atoms, with H on its 16 cut bonds. A gas is its own cluster. Those runs are PySCF's, all-electron and scalar-relativistic (X2C), with density fitting and no counterpoise correction. The functionals are in x2c-TZVPPall with added diffuse functions, and the VV10 and rVV10 terms are evaluated on densities that were converged without them. Whatever the cluster leaves out, such as most of a molecule's binding by dispersion, stays the hybrid's. As a test of the cut, the change from r²SCAN+rVV10 to HSE06-D3(BJ) in the barrier differs by 0.04 eV between cluster and slab, or 2% of that value. In six steps of deposition, ωB97M-V's values on a cluster lay a mean 0.07 eV (6%) from its values on the whole slab in our DFT code, mostly binding more, and 0.19 eV (25%) for one adsorption.", "zero_point_terms": "They are harmonic, from the vibrations of 13 atoms at and around the reacting bonds, with all the others held. DFT's are from central differences of 0.03 Å, which soften the turning of an X–H, so that a free H₂'s or HF's reads up to about 200i cm⁻¹. "}, "known_errors": ["Against seven measured activation energies of eliminations from silanes, halodisilanes and germanes in the gas, r²SCAN+rVV10 with zero-point terms was off by 0.18 eV on average (8%), and missed our mark on the changes between like reactions (0.28 eV off, or about 100% of their mean size). On those molecules ωB97M-V (7%) and CCSD(T) (5%) met our marks. Taking SiF₂, SiCl₂, GeCl₂ or GeBr₂ out of a whole dimer on a perfect (100) terrace needed about twice the energy that their measured desorption temperatures imply (2.1 eV or 93% more, for an assumed prefactor of 10¹⁴ per second), which missed our mark, so a real face probably loses them by another route. These checks, and any counts of repeated searches, are from calculations in our DFT code, another code. The quickest 26 of 28 steps that were searched afresh in both codes had the same sort of outcome, though in one a search found only a part of the path. Their r²SCAN+rVV10 barriers and other energies differed by a mean 0.018 eV (under 2%), and by at most 0.05 eV but for two reaction energies (0.13 and 0.28 eV), whose searches probably found different products. The other 2 weren't compared.", "In a random 44 steps with a whole barrier, a harder search from another seed moved that by a mean 0.04 eV (3%), and lowered no highest saddle by over 0.05 eV, but in two it found only a barrier 0.3 or 0.5 eV (5 or 48%) higher. Of eight with a partial or stray path, it lowered one by 1.05 eV (75% of those barriers' mean). Of 11 with no barrier, it gave a saddle in one. ", "Energies are electronic ones, extrapolated to no smearing, with no zero-point, thermal or entropy terms and no spin–orbit coupling. They hold for this slab and coverage, and the slab's size wasn't varied for this case.", "A surface that earlier steps prepared may not be in its lowest form. "], "doubts": ["Some of these results are doubtful; see the notes after them."], "reacting_bonds": {"mechanism_searched": "The reacting Ge atom and its Cl₂ are drawn away from every atom that holds them.", "site_and_mechanism": "with its two neighbours drawn together", "bonds_to_break": ["Ge49–Ge41", "Ge49–Ge42"], "pairs_that_the_search_drew_together": ["Ge41–Ge42"]}, "outcome": "One saddle was found on the path. The step's largest rise is from the surface before the step to the products apart.", "values": [{"quantity": "barrier", "definition": "The energy of the saddle less that of the surface before the step.", "eV": {"r²SCAN+rVV10": 2.11, "HSE06-D3(BJ)": 2.16, "rev-vdW-DF2": 1.46, "RPBE": 0.95, "ωB97M-V on a cluster": 2.27}, "agreement": "The slab's 3 methods with dispersion span 0.70 eV, or 33% of r²SCAN+rVV10's value.", "zero_point_term_to_add_eV": {"r²SCAN+rVV10": -0.07}}, {"quantity": "reverse barrier", "definition": "The energy of the saddle less that of the path's end.", "eV": {"r²SCAN+rVV10": 0.11, "HSE06-D3(BJ)": 0.1, "rev-vdW-DF2": 0.07, "RPBE": -0.16, "ωB97M-V on a cluster": 0.11}, "agreement": "The slab's 3 methods with dispersion span 0.04 eV, or 36% of r²SCAN+rVV10's value. RPBE, without dispersion, has the opposite sign to r²SCAN+rVV10.", "zero_point_term_to_add_eV": {"r²SCAN+rVV10": 0.0}}, {"quantity": "largest rise", "definition": "Each method's own largest rise from one state to a later one, between the reactants and the products, among the states that it calculated. In r²SCAN+rVV10 it's from the surface before the step to the products apart.", "eV": {"r²SCAN+rVV10": 2.62, "HSE06-D3(BJ)": 2.89, "rev-vdW-DF2": 1.96, "RPBE": 1.11, "ωB97M-V on a cluster": 2.89}, "agreement": "The slab's 3 methods with dispersion span 0.93 eV, or 35% of r²SCAN+rVV10's value.", "zero_point_term_to_add_eV": {"r²SCAN+rVV10": -0.07}}, {"quantity": "reaction energy", "definition": "The energy of the products apart less that of the surface before the step. It's negative where the step releases energy. The surface after is the lowest of 2 relaxed forms.", "eV": {"r²SCAN+rVV10": 2.62, "HSE06-D3(BJ)": 2.89, "rev-vdW-DF2": 1.96, "RPBE": 0.84, "ωB97M-V on a cluster": 2.89}, "agreement": "The slab's 3 methods with dispersion agree on the sign, and span 0.93 eV, or 35% of r²SCAN+rVV10's value. RPBE, without dispersion, has the same sign as r²SCAN+rVV10.", "zero_point_term_to_add_eV": {"r²SCAN+rVV10": -0.07}}, {"quantity": "reaction energy before anything leaves", "definition": "The energy of the path's end less that of the surface before the step.", "eV": {"r²SCAN+rVV10": 2.0, "HSE06-D3(BJ)": 2.06, "rev-vdW-DF2": 1.39, "RPBE": 1.11, "ωB97M-V on a cluster": 2.16}, "agreement": "The slab's 3 methods with dispersion agree on the sign, and span 0.67 eV, or 34% of r²SCAN+rVV10's value. RPBE, without dispersion, has the same sign as r²SCAN+rVV10.", "zero_point_term_to_add_eV": {"r²SCAN+rVV10": -0.07}}, {"quantity": "desorption energy of what leaves", "definition": "The energy of the products apart less that of the path's end. It includes the surface's relaxation afterwards, and no barrier to it was searched for.", "eV": {"r²SCAN+rVV10": 0.62, "HSE06-D3(BJ)": 0.83, "rev-vdW-DF2": 0.57, "RPBE": -0.27, "ωB97M-V on a cluster": 0.73}, "agreement": "The slab's 3 methods with dispersion agree on the sign, and span 0.26 eV, or 42% of r²SCAN+rVV10's value. RPBE, without dispersion, has the opposite sign to r²SCAN+rVV10.", "zero_point_term_to_add_eV": {"r²SCAN+rVV10": 0.0}}], "rate_constants": {"about": "log₁₀ of rates in s⁻¹ over one saddle at one site, by harmonic transition-state theory. Each takes its method's energies, and r²SCAN+rVV10's quantum vibrations of the atoms that the zero-point terms cover, with those under 50 cm⁻¹ raised to that. The spread is that of the methods with dispersion. It isn't the whole error, since tunnelling, other paths, anharmonic motion and the other atoms' entropy are left out. None is given where a barrier is too low for the theory, or from a molecule that the method binds by under 3kT. They haven't been checked against measurements, and aren't rates of growth or etching.", "tables": [{"of": "From the surface before the step over the saddle. The products lie above this saddle, so the whole step can be far slower.", "rates": [{"celsius": 25, "log10_per_second": {"r²SCAN+rVV10": -20.6, "HSE06-D3(BJ)": -21.4, "rev-vdW-DF2": -9.5, "RPBE": -0.9, "ωB97M-V on a cluster": -23.3}, "spread_in_decades": 13.8}, {"celsius": 250, "log10_per_second": {"r²SCAN+rVV10": -5.4, "HSE06-D3(BJ)": -5.9, "rev-vdW-DF2": 0.9, "RPBE": 5.8, "ωB97M-V on a cluster": -6.9}, "spread_in_decades": 7.8}, {"celsius": 600, "log10_per_second": {"r²SCAN+rVV10": 2.7, "HSE06-D3(BJ)": 2.4, "rev-vdW-DF2": 6.5, "RPBE": 9.4, "ωB97M-V on a cluster": 1.8}, "spread_in_decades": 4.7}]}, {"of": "Backwards from the path's end over the saddle.", "rates": [{"celsius": 25, "log10_per_second": {"r²SCAN+rVV10": 10.6, "HSE06-D3(BJ)": 10.6, "rev-vdW-DF2": 11.2, "RPBE": null, "ωB97M-V on a cluster": 10.6}, "spread_in_decades": 0.6}, {"celsius": 250, "log10_per_second": {"r²SCAN+rVV10": 11.4, "HSE06-D3(BJ)": 11.4, "rev-vdW-DF2": 11.7, "RPBE": null, "ωB97M-V on a cluster": 11.3}, "spread_in_decades": 0.4}, {"celsius": 600, "log10_per_second": {"r²SCAN+rVV10": 11.8, "HSE06-D3(BJ)": 11.8, "rev-vdW-DF2": 12.0, "RPBE": null, "ωB97M-V on a cluster": 11.8}, "spread_in_decades": 0.2}]}]}, "notes": ["Where two minima follow each other on the path, the saddle between them wasn't located. They can differ in conformation or in bonding.", "A separate search over sites and conformers found no product of this equation alone that lies more than 0.05 eV below this path's."], "states": {"about": "All of these are r²SCAN+rVV10's, unless a key names another method. An atom's number is its place in the cell, and a bonded neighbour is any atom within about 1.3 times the sum of the covalent radii, which at a saddle can be a mere contact. Energies count from the surface before the step, with any arriving gas far away. An imaginary wavenumber is from DFT's curvature along a direction that the optimiser's model gave, so its size is roughly a lower limit. Stiff vibrations are the harmonic ones above 1300 cm⁻¹, of the atoms around the reacting bonds alone. A slab's gap and edges are those of the whole thin slab at its k-points, surface states and underside included, so they aren't the material's own. Those points omit Γ, so they can overstate even the slab's gap, and serve only to compare states. Where a molecule has no bound empty level, its LUMO is a state of its box. The dipole is the whole cell's, and is positive where its positive end is on top. Bader's charges are left out where their basins were doubtful, and on a slab with covalent bonds between like atoms, where their signs can mislead. Hirshfeld's are on another scale, and are usually several times smaller. ", "in_order": [{"state": "the surface before the step", "is": "a minimum", "energy_eV": 0.0, "lengths_Å": {"Ge49–Ge41": 2.44, "Ge49–Ge42": 2.44, "Ge41–Ge42": 4.14}, "stiff_vibrations_per_cm": [2092, 2093], "bonded_neighbours_Å": {"Ge41": "Ge49 2.44, Ge56 2.44, Ge36 2.45, Ge33 2.47", "Ge42": "Ge49 2.44, Ge50 2.44, Ge37 2.45, Ge34 2.47", "Ge49": "Cl81 2.18, Cl80 2.18, Ge42 2.44, Ge41 2.44"}, "hirshfeld_charges_e": {"Ge41": -0.01, "Ge42": -0.01, "Ge49": 0.19}, "gap_eV": {"r²SCAN+rVV10": 1.48, "HSE06-D3(BJ)": 1.85}, "band_edges_from_the_vacuum_eV": {"r²SCAN+rVV10": {"highest_filled": -5.25, "lowest_empty": -3.76}, "HSE06-D3(BJ)": {"highest_filled": -5.44, "lowest_empty": -3.59}}, "dipole_e_Å": -0.26}, {"state": "the path's start", "is": "a minimum", "energy_eV": 0.0, "lengths_Å": {"Ge49–Ge41": 2.43, "Ge49–Ge42": 2.44, "Ge41–Ge42": 4.14}}, {"state": "the saddle", "is": "a saddle", "energy_eV": 2.11, "lengths_Å": {"Ge49–Ge41": 4.97, "Ge49–Ge42": 3.39, "Ge41–Ge42": 3.23}, "stiff_vibrations_per_cm": [1945, 2075], "bonded_neighbours_Å": {"Ge41": "Ge36 2.45, Ge33 2.49, Ge56 2.56", "Ge42": "Ge37 2.45, Ge34 2.49, Ge50 2.57", "Ge49": "Cl80 2.20, Cl81 2.21"}, "hirshfeld_charges_e": {"Ge41": 0.03, "Ge42": 0.01, "Ge49": 0.29}, "gap_eV": {"r²SCAN+rVV10": 0.47, "HSE06-D3(BJ)": 0.74}, "dipole_e_Å": -0.53}, {"state": "intermediate 1", "is": "a minimum", "energy_eV": 2.1, "lengths_Å": {"Ge49–Ge41": 5.34, "Ge49–Ge42": 3.58, "Ge41–Ge42": 3.23}}, {"state": "the path's end", "is": "a minimum", "energy_eV": 2.0, "lengths_Å": {"Ge49–Ge41": 6.4, "Ge49–Ge42": 3.93, "Ge41–Ge42": 3.25}, "stiff_vibrations_per_cm": [1944, 2075], "bonded_neighbours_Å": {"Ge41": "Ge36 2.46, Ge33 2.49, Ge56 2.55", "Ge42": "Ge37 2.46, Ge34 2.50, Ge50 2.56", "Ge49": "Cl80 2.21, Cl81 2.22"}, "hirshfeld_charges_e": {"Ge41": 0.02, "Ge42": 0.02, "Ge49": 0.25}, "gap_eV": {"r²SCAN+rVV10": 0.45, "HSE06-D3(BJ)": 0.72}, "dipole_e_Å": -0.56}, {"state": "the surface after the step", "is": "a minimum", "lengths_Å": {"Ge41–Ge42": 3.27}, "stiff_vibrations_per_cm": [2060, 2064], "bonded_neighbours_Å": {"Ge41": "Ge36 2.45, Ge33 2.49, Ge56 2.56", "Ge42": "Ge37 2.45, Ge34 2.49, Ge50 2.56"}, "hirshfeld_charges_e": {"Ge41": 0.01, "Ge42": 0.01}, "gap_eV": {"r²SCAN+rVV10": 0.46, "HSE06-D3(BJ)": 0.72}, "band_edges_from_the_vacuum_eV": {"r²SCAN+rVV10": {"highest_filled": -5.07, "lowest_empty": -4.61}, "HSE06-D3(BJ)": {"highest_filled": -5.23, "lowest_empty": -4.51}}, "dipole_e_Å": -0.08}, {"state": "the leaving gas", "is": "a molecule of GeCl₂", "bonded_neighbours_Å": {"Ge49": "Cl81 2.18, Cl80 2.18"}, "hirshfeld_charges_e": {"Ge49": 0.36}, "homo_lumo_gap_eV": {"r²SCAN+rVV10": 3.6, "HSE06-D3(BJ)": 4.35}}]}, "structures": {"about": "Positions in Å of the reacting groups and the atoms that hold them, with the vacuum along +z. The minima and saddles are r²SCAN+rVV10's. The slab is periodic in its plane, so two bonded atoms may be printed a cell apart.", "the path's start": "Ge33 2.78 5.68 12.70; Ge34 5.64 8.54 12.70; Ge36 5.72 2.86 12.53; Ge37 8.45 5.60 12.53; Ge41 4.23 4.15 13.99; Ge42 7.16 7.08 13.99; Ge49 5.67 5.65 15.27; Ge50 9.01 7.98 15.31; Ge56 3.34 2.30 15.31; Cl80 4.40 6.91 16.51; Cl81 6.75 4.56 16.82", "the saddle": "Ge33 2.85 5.68 12.73; Ge34 5.63 8.48 12.72; Ge36 5.72 2.90 12.50; Ge37 8.42 5.58 12.49; Ge41 4.57 4.43 14.03; Ge42 6.85 6.72 13.99; Ge49 5.99 8.21 16.92; Ge50 8.84 7.79 15.21; Ge56 3.51 2.47 15.28; Cl80 6.46 9.34 18.75; Cl81 5.91 6.17 17.74", "the path's end": "Ge33 2.85 5.69 12.72; Ge34 5.64 8.47 12.74; Ge36 5.72 2.91 12.51; Ge37 8.41 5.60 12.50; Ge41 4.56 4.45 14.03; Ge42 6.87 6.74 14.04; Ge49 7.03 9.85 16.45; Ge50 8.90 7.77 15.21; Ge56 3.44 2.51 15.25; Cl80 8.13 10.87 18.07; Cl81 5.66 8.53 17.59"}, "notes_on_the_results": {"doubts": ["At the saddle none of the step's own bonds is clearly forming or breaking: each is either well beyond a bond's length or little changed by the unstable mode, in which Ge49 moves most. So it's either a very loose saddle or that of another motion on the way, such as a group's turning. Values that rest on it are this path's, and a better path may lie lower."]}, "run_times": ["search for the lowest product with the learned potential PET-MAD and D3(BJ), 2 runs (82 atoms): 81 to 241 s each on 16 vCPUs (AMD EPYC, Intel Xeon).", "relaxations with the learned potential PET-MAD and D3(BJ) (82 atoms): 112 s on 8 vCPUs (AMD EPYC).", "search for the step's paths with the learned potential PET-MAD and D3(BJ) (82 atoms): 290 s on 16 vCPUs (AMD EPYC).", "starts for a second search with the learned potential PET-MAD and D3(BJ) (82 atoms): 194 s on 8 vCPUs (AMD EPYC).", "searches for saddles and their ends with a learned potential, and not DFT (82 atoms): 38 s on one shared H100.", "single points on a second search's paths with the learned potential PET-MAD and D3(BJ) (82 atoms): 38 s on 4 vCPUs (AMD EPYC).", "first guesses at the step's saddles with the learned potential PET-MAD and D3(BJ) (82 atoms): 214 s on 16 vCPUs (AMD EPYC).", "relaxations with a learned potential, and not DFT (79 atoms): 7 s on one shared H100.", "checks of the proposed structures with the learned potential PET-MAD and D3(BJ) (82 atoms): 22 s on 8 vCPUs (Intel Xeon).", "single points of a molecule or a capped cluster in HSE06-D3(BJ), ωB97M-V, r²SCAN+rVV10, in a triple-zeta basis, in PySCF, 4 runs (29 to 32 atoms): 376 to 614 s each on 32 vCPUs (AMD EPYC, Intel Xeon).", "single points of a molecule or a capped cluster in HSE06-D3(BJ), ωB97M-V, r²SCAN+rVV10, in a triple-zeta basis, in PySCF (3 atoms): 19 s on 8 vCPUs (Intel Xeon)."]}